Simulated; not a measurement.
{"formula": "Ba3GaAs3", "space_group": "Cmce", "property": "orbital make-up of the electronic states", "method": {"name": "r²SCAN+rVV10, with Löwdin's projections of the states", "program": "our DFT code", "known_error": "In our tests on 61 crystals, our DFT code and VASP agreed within 0.05 eV on a centre and 1 point on a share nine times in ten, but another choice of orbitals often changes a share by 10 to 60% of itself, and typically moves a centre by 0.1 eV, or by 0.3 for an early metal's d and 0.7 for a metal's p."}, "notes": ["Our DFT code projects the states on free atoms' orbitals, made orthogonal by Löwdin's method, and our own script averages over energy, so counts and shares are approximate.", "A shell's centre is the mean energy of the middle 80% of its filled states, over all its element's atoms, and its marks are the means around their 10% and 90% points. Its count includes its share of the bonds, so a formally empty shell has one too.", "Energies are from the valence-band top, and states are counted down to −17 eV. A shell may have gaps between its marks, so its centre is a mean and needn't be a level. Weight in a distant band can pull a mark far out, and the centre too.", "The shares of the highest filled and the lowest empty state are means over any states that are degenerate with them. Those within 0.3 eV can differ, since a flatter band nearby can outweigh that state.", "The rest of the states lies in shells that aren't named, such as most elements' outer s, or in no orbital, as between the atoms. Most metals' empty p shells aren't projected on, so their neighbours' counts and shares take in part of that weight.", "The empty d shell of Ba is projected on for the shares, and not for the counts.", "The d shell of Ba is wide enough to take in part of the neighbours' states, so its weight in the filled states can be too high.", "These states are calculated without spin–orbit coupling, which would split Ba 5p."], "caution": "The crystal's structure or ground state is in some doubt; see the notes after the results.", "values": {"filled_shells": {"Ba 5p": {"electrons_per_atom": 6.0, "centre_eV": -13.18, "lower_mark_eV": -13.5, "upper_mark_eV": -12.5}, "Ga 4s": {"electrons_per_atom": 1.1, "centre_eV": -6.71, "lower_mark_eV": -11.6, "upper_mark_eV": -4.8}, "Ga 4p": {"electrons_per_atom": 2.1, "centre_eV": null, "lower_mark_eV": null, "upper_mark_eV": -1.6}, "As 4s": {"electrons_per_atom": 1.7, "centre_eV": -9.54, "lower_mark_eV": -11.4, "upper_mark_eV": -6.9}, "As 4p": {"electrons_per_atom": 4.5, "centre_eV": -1.33, "lower_mark_eV": -3.8, "upper_mark_eV": -0.3}}, "shares_within_0.3_eV_of_the_valence_band_top_percent": {"As 4p": 82, "Ba 5d": 13, "the rest": 4}, "shares_within_0.3_eV_of_the_conduction_band_bottom_percent": {"Ba 5d": 69, "As 4p": 17, "Ga 4s": 6, "Ga 4p": 1, "As 4s": 1, "the rest": 6}, "shares_of_the_highest_filled_state_percent": {"As 4p": 87, "Ba 5d": 9, "the rest": 4}, "shares_of_the_lowest_empty_state_percent": {"Ba 5d": 71, "As 4p": 16, "Ga 4s": 6, "As 4s": 1, "the rest": 6}}, "structure": {"cell": {"a": 19.939, "b": 6.829, "c": 13.324}, "sites": [["Ba", "8f", 0, 0.1783, 0.1494], ["Ba", "16g", 0.1748, 0.1925, 0.8708], ["Ga", "8d", 0.4153, 0, 0], ["As", "8f", 0, 0.2002, 0.4022], ["As", "16g", 0.1577, 0.1953, 0.6185]], "relaxed_in": "r²SCAN+rVV10", "starting_structure": "a calculated one from the Alexandria database"}, "ground_state": {"method": "r²SCAN+rVV10", "program": "our DFT code", "energy_above_hull_meV_per_atom": 0, "magnetic_order": "none"}, "notes_on_the_results": {"notes": ["Part of Ga 4p lies far down, among the s bands, which pull its lower mark down to −11.5 eV, and can pull its centre too, which comes out at −4.68 eV, so neither is given as a value.", "The highest energy at which Ba 5p holds most of the states is −12.94 eV, and the next band begins 1.80 eV above that.", "The remaining notes are on the crystal's structure and ground state.", "At its size, the gap in r²SCAN+rVV10 is typically 20 to 40% too narrow, by our tests, and can be under half the real one."]}, "run_times": {"this_property": ["Our DFT code, r²SCAN+rVV10 single point with density of states, 2 runs (28 atoms, 75 k-points, 405-point k-mesh for the density of states): 4.7 to 5.7 min each on 16 vCPUs (Intel Xeon).", "Of these, the runs added for the analysis of the shells (methods run: r²SCAN+rVV10) used 91 vCPU-minutes.", "Of these, the runs added for the analysis of the band edges (methods run: r²SCAN+rVV10) used 75 vCPU-minutes.", "A calculation may also rest on runs that weren't added for it."]}}